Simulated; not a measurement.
{"property": "capture of carriers at a defect's level", "host": "β-Ga₂O₃", "formula": "Ga2O3", "space_group": "C2/m", "defect": "In on a site of Ga next to a vacancy of O", "symbol": "In_Ga–v_O", "level": "(+1/0)", "lies_on": "site 1 of Ga's 2 kinds (4 O at a mean 1.84 Å in the crystal) and site 1 of O's 3 kinds (3 Ga at a mean 1.91 Å in the crystal)", "method": "Every value is calculated by DFT, and not measured, in our plane-wave PAW DFT code. Each is under its method's name: the screened hybrid HSE06; DD-r²SCAN, which is r²SCAN with a share of 1/ε∞ = 0.265 of unscreened exact exchange; the middle-range hybrid HISS; or plain r²SCAN, whose gap is too narrow. The cell has 170 sites, on r²SCAN's lattice, with one mean-value k-point and smooth cutoffs centred on 510 eV (HSE06 and HISS) and 540 eV (DD-r²SCAN and r²SCAN). Each charge's start came from a search of many sites, shapes and spins in r²SCAN and HSE06, on an earlier build. HSE06 relaxed those starts. To find two states that a downhill path joins, one charge's structure is then given the other charge and relaxed. Each method relaxed both states at those spins, and followed each along the line through the minima, with closed shells kept unpolarised. Lower electronic states were searched for at both minima's structures, and not at the other points. The points take a looser SCF tolerance than the default, which moved a test's energy by under 0.2 meV. Where the carrier leaves its orbital on the defect, the difference of the two curves is extended as a straight line. Levels have Kumagai and Oba's correction (Phys. Rev. B 89, 195205), and count from that method's own band edges. The ions beyond the cell are added, as a second vibration that a point charge displaces, to the relaxation energies, Huang–Rhys factors, light, barriers and cross-sections. Cross-sections follow Alkauskas, Yan and Van de Walle (Phys. Rev. B 90, 075202), on each method's anharmonic curves. All take HSE06's electron–phonon coupling with the bands within 26 meV of the edge, uncorrected for the cell's charge, and a point charge's Sommerfeld factor at HSE06's harmonic mean mass. That analysis is by our own code. There is no spin–orbit coupling, dispersion term, vibrational entropy or narrowing of the gap by vibrations.", "lab_check": {"result": "This kind missed most of the marks that were set before it was compared with measurements. Only its levels passed. The figures are HSE06's, mostly for Si, Ge and GaN, and no gate oxide or silicon nitride was checked.", "levels": "Passed in HSE06 and DD-r²SCAN, and missed in the other two. 55 of 57 were found, and missed by 0.13 eV on average (10% of the gap), and by up to 0.67. DD-r²SCAN's missed by 0.13, HISS's by 0.18 and r²SCAN's by 0.28. Differences within a host missed by 0.14 eV, which is 90% of their mean size, though those over 0.2 eV had the right sign in 93% of pairs. The only three in oxides (Ga₂O₃ and ZnO) were all about 0.4 eV too shallow (34 to 71% of their depth). HSE06's gaps of GaN and AlN are 8% too narrow, and the other hybrids' 5 to 16% too wide. Oxides' gaps may be further off.", "relaxation_energies": "Missed. 20 were too large by 0.17 eV on average (53% of the measured mean), as an offset and not a factor, and the other hybrids' were larger still. In GaN about 0.07 eV of that comes from how the measured ones are defined. Changes within a host were good to 28%, and those over 0.1 eV had the right sign in 96% of pairs. Ten phonon energies were 37% too low, largely as they leave out the ions beyond the cell.", "light": "Missed. All 16 energies were too low, by 0.45 eV on average (17%; DD-r²SCAN's missed by 12% and HISS's by 11%) and by up to 1.3 in ZnO, though changes over 0.2 eV within a host all had the right sign. Ten widths in GaN were within 11% on average, but their order was unreliable.", "cross_sections": "Missed badly. 30 of 44 got a value. The 16 that release under three times their relaxation energy were off by a median factor of 10, and by up to 10⁵. The other 14 were off by a median factor of about 6,000, and by up to 10¹⁰ or more, nearly all too low, as were all 7 at attractive centres.", "barriers": "Missed. The cross-sections' own had a value for only 11, which missed by 0.02 eV on average, or as much as their size. Of the 16 classical barriers on the curves, 8 were under 0.1 eV, and the rest were 0.12 to 2.3 eV. So a high barrier or a small cross-section here doesn't show that the real capture is slow."}, "known_error": "A random sample, of 69 levels of 25 defects, was repeated in HSE06 in a cell about twice as large, at one k-point. In gaps over 2 eV the levels moved by 0.3% of the gap on average, the relaxation energies by 1.5% of their mean and the barriers by 5% of theirs. In narrower gaps those were 1.3%, 7% and 27%, the last mostly in a few cases. Cross-sections typically moved under twofold, but at worst by over 10⁵ (in Ge). By the later, fuller set of those repeats, about one in nine distances between the minima, and one in seven Huang–Rhys factors, moved by 10% or more. Searching 26 crossings in all coordinates changed their barriers by about 20% of their mean, and lowered 5 by over 0.1 eV. In a small cell, VASP's HSE06 repeated 172 sums of the two relaxation energies to 0.3% of their mean in the wider gaps, and to 0.5% in the narrower. In one more it ended in another electronic state, and was 55% higher. A barrier that rests on an extended curve is rough. Searching 61 defects again, with three times the random moves, found a lower state at 7 of their 183 stable charges (4%).", "definitions": "Q is the mass-weighted distance along the straight line from the higher charge's minimum (x = 0) to the lower's (x = 1). A charge's relaxation energy is its energy at the other's structure above its own minimum. Its phonon energy is from the cell's curvature along Q about that minimum, and its Huang–Rhys factor counts the phonons in its relaxation. A barrier on the curves is the least classical energy at which the two states meet, with the carrier at its band's edge. Tunnelling or a crossing off the line can make a real activation energy far lower, and a repulsive centre's field adds to it. Marcus's is (released − λ)²/4λ, for the mean relaxation energy λ, where the two are within twofold. A capture is inverted if it releases more than the final charge's relaxation energy. Light's energies are vertical ones, between the level and that band's edge. They're given where they lie in the gap and both charges keep the carrier on the defect, and don't show that it glows. A width is at half height, for a Gaussian. It takes one vibration along the line for all those in the cell, and so is narrower than they would give wherever soft and stiff ones both take part. A cross-section is for direct capture by many phonons alone, into one final structure, and is the coefficient over √(3kT/m), with the density-of-states mass. It leaves out capture through excited or hydrogen-like states, other vibrations, Auger capture and light, so a real one can be far larger. The carrier is taken to be in its band, though many oxides trap holes by themselves. A host's atom between the sites, with an empty site beside it, has sometimes just swung aside by about 1 Å, with its bonds whole. A small v is a vacancy.", "notes_with_values_in_HSE06_unless_they_name_another_method": ["In this host HSE06 traps a hole with no defect, about 0.24 eV from its band's edge. So a defect binds one only by as much as its level is deeper than that.", "Some of these results are doubtful; see the notes after them."], "band_gap_eV": {"HSE06": 4.21, "DD-r²SCAN": 5.54, "HISS": 5.39, "r²SCAN": 3.02}, "level_above_valence_band_eV": {"HSE06": 2.32, "DD-r²SCAN": 3.12, "HISS": 3.07, "r²SCAN": 1.46}, "distance_between_the_minima_u½Å": {"HSE06": 3.46, "DD-r²SCAN": 3.61, "HISS": 3.71, "r²SCAN": 3.25}, "longest_move_of_an_atom_Å": {"HSE06": 0.22, "DD-r²SCAN": 0.24, "HISS": 0.25, "r²SCAN": 0.2}, "part_of_each_relaxation_energy_from_ions_beyond_the_cell_eV": 0.3, "states": [{"charge": 1, "net_spin_μB": 1, "structure_in_HSE06": "One In lies 0.31 Å from a 4-fold site of Ga, with 3 O at 2.05 to 2.07 Å. A 3-fold site of O is empty, 1.54 Å from the In.", "relaxation_energy_eV": {"HSE06": 1.09, "DD-r²SCAN": 1.18, "HISS": 1.24, "r²SCAN": 0.97}, "phonon_energy_meV": {"HSE06": 23, "DD-r²SCAN": 23, "HISS": 23, "r²SCAN": 23}, "Huang_Rhys_factor": {"HSE06": 38.0, "DD-r²SCAN": 41.0, "HISS": 44.0, "r²SCAN": 33.0}}, {"charge": 0, "net_spin_μB": 0, "structure_in_HSE06": "One In lies 0.52 Å from a 4-fold site of Ga, with 3 O at 2.11 to 2.18 Å. A 3-fold site of O is empty, 1.32 Å from the In.", "relaxation_energy_eV": {"HSE06": 1.07, "DD-r²SCAN": 1.15, "HISS": 1.21, "r²SCAN": 0.97}, "phonon_energy_meV": {"HSE06": 25, "DD-r²SCAN": 25, "HISS": 25, "r²SCAN": 25}, "Huang_Rhys_factor": {"HSE06": 35.0, "DD-r²SCAN": 38.0, "HISS": 40.0, "r²SCAN": 31.0}}], "electron_capture": {"reaction": "In_Ga–v_O(+1) + e⁻ → In_Ga–v_O(0)", "centre": "attractive", "energy_released_eV": {"HSE06": 1.89, "DD-r²SCAN": 2.42, "HISS": 2.32, "r²SCAN": 1.56}, "Marcus's_barrier_eV": {"HSE06": 0.15, "DD-r²SCAN": 0.34, "HISS": 0.24, "r²SCAN": 0.09}, "emitted_light_eV": {"HSE06": 0.82, "DD-r²SCAN": 1.26, "HISS": 1.11, "r²SCAN": 0.59}, "its_width_at_0_K_eV": {"HSE06": 0.47, "DD-r²SCAN": 0.48, "HISS": 0.49, "r²SCAN": 0.45}, "absorbed_light_that_frees_the_carrier_eV": {"HSE06": 2.98, "DD-r²SCAN": 3.6, "HISS": 3.56, "r²SCAN": 2.52}, "direct_multiphonon_cross_section_at_300_K_cm²": {"HSE06": 1.5e-14, "DD-r²SCAN": 7.5e-17, "HISS": 8.9e-16, "r²SCAN": 9.6e-14}, "its_range_among_the_hybrids_in_decades": 2.3, "in_HSE06": {"coupling_eV_per_u½Å": 0.11, "coupling_taken_at": "In_Ga–v_O(0)", "Sommerfeld_factor_at_300_K": 7.7, "coefficient_at_300_K_cm³_per_s": 3.4e-07, "cross_section_cm²": {"150 K": 9.3e-15, "450 K": 2.6e-14}, "its_activation_energy_near_300_K_eV": 0.03}}, "hole_capture": {"reaction": "In_Ga–v_O(0) + h⁺ → In_Ga–v_O(+1)", "centre": "neutral", "energy_released_eV": {"HSE06": 2.32, "DD-r²SCAN": 3.12, "HISS": 3.07, "r²SCAN": 1.46}, "barrier_on_the_curves_eV": {"r²SCAN": 0.08}, "Marcus's_barrier_eV": {"HSE06": 0.36, "DD-r²SCAN": 0.82, "HISS": 0.69, "r²SCAN": 0.06}, "emitted_light_eV": {"HSE06": 1.23, "DD-r²SCAN": 1.95, "HISS": 1.83, "r²SCAN": 0.5}, "its_width_at_0_K_eV": {"HSE06": 0.48, "DD-r²SCAN": 0.5, "HISS": 0.51}, "absorbed_light_that_frees_the_carrier_eV": {"HSE06": 3.39, "DD-r²SCAN": 4.28, "HISS": 4.28, "r²SCAN": 2.43}, "direct_multiphonon_cross_section_at_300_K_cm²": {"HSE06": 9.7e-19, "DD-r²SCAN": 1.7e-23, "HISS": 2.9e-22, "r²SCAN": 1.7e-15}, "its_range_among_the_hybrids_in_decades": 4.8, "in_HSE06": {"coupling_eV_per_u½Å": 0.015, "coupling_taken_at": "In_Ga–v_O(+1)", "Sommerfeld_factor_at_300_K": 1.0, "coefficient_at_300_K_cm³_per_s": 5.9e-12, "cross_section_cm²": {"150 K": 1.9e-19, "450 K": 4.5e-18}, "its_activation_energy_near_300_K_eV": 0.09}}, "agreement_between_methods": {"the_level_lies": {"in the gap's upper half": "HSE06, DD-r²SCAN and HISS", "in the gap's lower half": "r²SCAN"}, "the_lower_barrier_on_the_curves_is": {"the electron's": "HSE06, DD-r²SCAN and HISS", "neither, within 0.05 eV or both too high": "r²SCAN"}, "the_electron's_capture_is": {"inverted": "HSE06, DD-r²SCAN, HISS and r²SCAN"}, "the_hole's_capture_is": {"inverted": "HSE06, DD-r²SCAN, HISS and r²SCAN"}, "range_of_λ_among_the_hybrids_as_percent_of_its_mean": 13}, "atoms_in_HSE06": {"orbital_that_takes_the_carrier": "By Löwdin's projections at x = 0.5 and one k-point, which can make like atoms differ, it has 39% on In1 (mostly s), 8% on Ga1 (mostly p), 8% on Ga2 (mostly p), 5% on O1 (mostly p) and 5% on O2 (mostly p), and 4% on the half of the atoms that is furthest from the defect.", "bonds_and_near_distances_that_change_most_Å_from_+1_to_0": ["Ga1–In1 3.302 → 2.959", "Ga2–In1 3.311 → 2.970", "Ga2–Ga1 3.361 → 3.171", "O3–In1 2.071 → 2.178", "Ga1–O5 1.910 → 1.997", "Ga2–O6 1.912 → 1.996", "O4–Ga3 2.206 → 2.132", "O1–In1 2.047 → 2.114", "O2–In1 2.047 → 2.114"], "shortest_distances_between_a_vacancy's_neighbours_Å": ["Ga–In 3.30 → 2.96 (3.30 in the perfect crystal)", "Ga–In 3.31 → 2.97 (3.30 in the perfect crystal)", "Ga–Ga 3.36 → 3.17 (3.04 in the perfect crystal)"], "columns": "atom | place at x = 0, in Å from the defect's middle | move to x = 1, in Å | moments at x = 0 and 1, in μB | Bader charges likewise", "nearest_atoms": ["In1 | 0.15 0.00 0.76 | -0.02 0.00 -0.22 | 0.42 0.00 | 1.41 1.04", "O1 | 1.32 -1.59 1.29 | 0.00 0.03 0.02 | 0.06 0.00 | -1.30 -1.32", "O2 | 1.32 1.59 1.30 | 0.00 -0.03 0.01 | 0.06 0.00 | -1.30 -1.33", "O3 | -1.09 0.00 2.41 | 0.02 0.00 -0.07 | 0.03 0.00 | -1.32 -1.33", "Ga1 | 0.26 1.68 -2.09 | -0.03 -0.10 0.12 | 0.07 0.00 | 1.95 1.87", "Ga2 | 0.26 -1.68 -2.09 | -0.03 0.10 0.12 | 0.07 0.00 | 1.95 1.87", "O4 | -1.64 1.48 -2.54 | -0.03 0.02 -0.03 | 0.02 0.00 | -1.34 -1.35", "O5 | 0.37 3.07 -3.39 | 0.00 -0.04 0.06 | 0.00 0.00 | -1.35 -1.35", "O6 | 0.38 -3.08 -3.39 | -0.01 0.04 0.05 | 0.00 0.00 | -1.35 -1.35", "Ga3 | -1.54 3.08 -4.05 | 0.01 -0.03 0.04 | 0.00 0.00 | 2.04 2.04"]}, "curves_in_HSE06": {"columns": "x | Q in u½Å | the cell's energy in eV above its own minimum, of In_Ga–v_O(+1) | of In_Ga–v_O(0). Brackets mark a point that the curve leaves out, as one charge's electrons are changing their state there or before it, and a dash one that wasn't obtained.", "points": ["-1.91 | -6.60 | 2.581 | (4.702)", "-1.38 | -4.78 | 1.391 | (3.438)", "-0.90 | -3.09 | 0.593 | 2.380", "-0.43 | -1.47 | 0.136 | 1.468", "0.00 | 0.00 | 0.000 | 0.775", "0.25 | 0.86 | 0.048 | 0.453", "0.50 | 1.73 | 0.195 | 0.209", "0.75 | 2.59 | 0.442 | 0.054", "1.00 | 3.46 | 0.792 | 0.000", "1.41 | 4.86 | 1.580 | 0.156", "1.79 | 6.18 | 2.573 | 0.620", "2.16 | 7.47 | (3.724) | 1.423", "2.53 | 8.76 | – | 2.630"]}, "host_crystal": {"primitive_cell_Å": ["0.0000 3.0398 0.0000", "-1.3888 0.0000 5.6410", "6.1283 -1.5199 0.0022"], "supercell_matrix": [[-2, -2, -1], [-4, 1, 0], [1, -1, -2]], "nearest_image_Å": 12.6, "means_over_directions_in_r²SCAN": {"optical_permittivity": 3.78, "static_permittivity": 11.0, "mean_longitudinal_optical_phonon_meV": 80}, "masses_of_one_band_and_valley_in_HSE06": {"electron": {"density_of_states": 0.27, "harmonic_mean": 0.27}, "hole": {"density_of_states": 3.7, "harmonic_mean": 3.6}}}, "notes_on_the_results": {"notes_with_values_in_HSE06_unless_they_name_another_method": ["In_Ga–v_O(+1) is never the lowest charge (a negative U), by at least 0.50 eV: +2 and 0 are equal at 2.61 eV from the valence band's edge, though their lowest states and its own aren't all on one kind of site.", "This In_Ga–v_O(0) lies 0.21 eV above the lowest that was found at that charge, which lies on site 1 of Ga's 2 kinds (4 O at a mean 1.84 Å in the crystal) and site 3 of O's 3 kinds (3 Ga at a mean 1.87 Å in the crystal). The level between the two charges' lowest states, which needs a change of site, is at 2.11 eV from the valence band's edge."]}, "run_times": ["HSE06 relaxation and search for lower electronic states in our DFT code, 4 runs (169 atoms): 22 to 26 s each on one H100.", "HSE06 in our DFT code: both charges' relaxations, the points of both curves, and the searches for lower electronic states (169 atoms): 172 s on one H100.", "HSE06 relaxation of the perfect supercell, and band edges in the primitive cell, in our DFT code (170 atoms): 19 s on one H200.", "HSE06 electron–phonon couplings with the band edges in our DFT code (169 atoms): 160 s on one H100.", "DD-r²SCAN in our DFT code: both charges' relaxations, the points of both curves, and the searches for lower electronic states (169 atoms): 248 s on one H100.", "DD-r²SCAN relaxation of the perfect supercell, and band edges in the primitive cell, in our DFT code (170 atoms): 17 s on one H200.", "HISS in our DFT code: both charges' relaxations, the points of both curves, and the searches for lower electronic states (169 atoms): 321 s on one H100.", "HISS relaxation of the perfect supercell, and band edges in the primitive cell, in our DFT code (170 atoms): 51 s on one H200.", "r²SCAN in our DFT code: both charges' relaxations, the points of both curves, and the searches for lower electronic states (169 atoms): 887 s on 32 vCPUs (AMD EPYC 9755).", "r²SCAN relaxation of the perfect supercell, and band edges in the primitive cell, in our DFT code (170 atoms): 20 s on 32 vCPUs (AMD EPYC)."]}